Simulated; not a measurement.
{"formula": "Pt2B", "space_group": "P6_3/mmc", "property": "plasma frequency and Fermi velocity", "method": {"name": "r²SCAN", "program": "The DFT code and BoltzTraP2 26.3.1", "known_error": "In our tests on 28 metals, its plasma frequencies missed the measured ones by 13% in the median and were mostly too high, most of all in the magnets Fe and FeSn, at 1.7 and 2.6 times the measured."}, "notes": ["BoltzTraP2 interpolated the bands from 1288 irreducible k-points. The sums over the Fermi surface are at 300 K, without spin–orbit coupling. The plasma frequency is Drude's, unscreened. All electrons are taken to have one mean free path λ, which isn't calculated. Correlations that make electrons heavier are left out.", "The remaining notes are on the crystal's structure and ground state.", "A real form can lie above another if it is made at high pressure or temperature. DFT can also misrank two forms, as r²SCAN puts rutile above anatase, and hcp Co above bcc."], "caution": "The crystal's structure or ground state is in some doubt; see the notes after the results.", "values": {"plasma_frequency_eV": 6.0, "rms_fermi_velocity_1e5_m_per_s": 5.39, "resistivity_times_mean_free_path_1e-16_ohm_m2": 8.71, "lowest_plasma_frequency_eV": 5.6, "highest_plasma_frequency_eV": 6.18, "resistivity_times_mean_free_path_along_best_axis_1e-16_ohm_m2": 8.1, "resistivity_times_mean_free_path_along_worst_axis_1e-16_ohm_m2": 10.2}, "structure": {"cell": {"a": 2.926, "c": 10.345}, "sites": [["Pt", "4f", "1/3", "2/3", 0.6162], ["B", "2c", "1/3", "2/3", 0.25]], "relaxed_in": "r²SCAN", "starting_structure": "a calculated one from the Materials Project"}, "ground_state": {"method": "r²SCAN", "program": "dft", "energy_above_hull_meV_per_atom": 91, "magnetic_order": "none"}, "notes_on_the_results": {"notes": ["The plasma frequency is 6.18 eV in the ab plane and 5.60 along c, with a root mean square of 6.00.", "The resistivity times λ is 8.10 × 10⁻¹⁶ Ω m² in the ab plane and 10.2 along c, with a harmonic mean of 8.71.", "The remaining notes are on the crystal's structure and ground state.", "The crystal lies 91 meV per atom above another structure of this formula, one built by analogy with a form of Pd₂B, in space group Pnnm."]}, "run_times": {"this_property": ["r²SCAN single point with band energies, 5 runs (6 atoms, 676 k-points): from 8 s (bands at 90 k-points) to 14 s (bands at 320 k-points) on 4 vCPUs, summing to 56 s.", "r²SCAN single point with band energies, 2 runs (6 atoms, 676 k-points): 5 s (bands at 480 k-points) and 13 s (bands at 1,288 k-points) on 16 vCPUs.", "BoltzTraP2, band interpolation and Boltzmann transport, 4 runs (6 atoms, 5 bands): from 11 s (208 irreducible k-points) to 25 s (1,288 irreducible k-points) on 4 vCPUs (Intel Xeon), summing to 63 s.", "Together these used 13 vCPU-minutes."]}}